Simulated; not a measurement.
{"formula": "Cu2OF2", "space_group": "Fddd", "property": "relaxed structure and formation energy", "method": {"name": "r²SCAN", "program": "dft", "known_error": "On oxides and halides in our tests, it missed measured formation enthalpies by 0.07 eV per atom and volumes by 1% on average. Its competing phases and elements may have used any of our builds. Put on one zero, their energies agreed within 0.13 meV per atom in nine of ten, but about one magnetic run in fifty ended in another state."}, "notes": ["A learned potential took the relaxation's first steps, and DFT finished it. No distortion of lower symmetry was looked for, except any that an order of spins or orbitals brings, so the crystal may be unstable against one.", "The hull is built from a list of measured and predicted phases of these elements, in the same method. Most of those were relaxed by a learned potential and then loosely by DFT, which in a few left the potential's cell as it was.", "In our tests the cohesive energies of 22 transition metals missed by 0.4 eV per atom on average, and a compound carries its elements' errors in proportion.", "The formation energy is relative to fcc Cu, O₂ molecules and F₂ molecules.", "Its gap is called direct or indirect in the zone of the magnetic cell, which is twice as large as the crystal's primitive cell and folds its bands.", "r²SCAN can choose the wrong magnetic order, or give one to a crystal that really has none."], "caution": "Some of these results are doubtful; see the notes after them.", "structure": {"origin_choice": 2, "cell": {"a": 6.061, "b": 9.512, "c": 10.118}, "sites": [["Cu", "16c", 0, 0, 0], ["O", "8a", 0.125, 0.125, 0.125], ["F", "16g", 0.125, 0.125, 0.3802]], "relaxed_in": "r²SCAN", "before_relaxation": {"source": "a calculated one from the Materials Project", "space_group": "I4_1/amd", "origin_choice": 2, "cell": {"a": 5.706, "c": 10.166}, "sites": [["Cu", "8c", 0, 0, 0], ["O", "4a", 0, 0.75, 0.125], ["F", "8e", 0, 0.25, 0.1291]]}}, "values": {"formation_energy_eV_per_atom": -1.344, "energy_above_hull_meV_per_atom": 70, "cohesive_energy_eV_per_atom": 3.82, "band_gap_eV": 1.44, "gap_is_direct": false, "least_direct_gap_eV": 1.47, "density_g_per_cm3": 4.12, "volume_Å3_per_atom": 14.58, "magnetic_order": "antiferromagnetic", "kind_of_order_is_decided_in_this_method": true, "net_moment_μB_per_formula_unit": 0.0, "dimensions_of_bonding": 3, "is_polar": false, "nearest_neighbours_Å": {"Cu–O": 1.89, "Cu–F": 1.93}, "neighbours": {"Cu": "2 O at 1.89 Å and 2 F at 1.93 Å [CuO₂F₂ square, angles 85 to 95°]", "O": "4 Cu at 1.89 Å", "F": "2 Cu at 1.93 Å (94° apart)"}, "shortest_distances_of_other_pairs_Å": {"Cu–Cu": 2.82}, "lowest_mixture_of_other_formulas": [{"formula": "CuF2", "space_group": "P2_1/c", "share_of_atoms": 0.6, "formation_energy_eV_per_atom": -1.833, "structure_is_from": "the Materials Project"}, {"formula": "CuO", "space_group": "C2/c", "share_of_atoms": 0.4, "formation_energy_eV_per_atom": -0.771, "structure_is_from": "the Materials Project"}], "energy_above_that_mixture_meV_per_atom": 64}, "notes_on_the_results": {"notes": ["The crystal's relaxation began in space group I4_1/amd with 10 atoms in the primitive cell, and didn't keep that symmetry.", "Through its 2 O and 2 F, Cu shares edges with 2 Cu, and corners with 4 Cu (Cu–O–Cu 102 to 133°).", "The crystal lies 70 meV per atom above another structure of this formula, one from our own calculations in space group C2/c. That structure has a formation energy of −1.414 eV per atom and 11.1 Å³ per atom, and is listed with 10 atoms in its primitive cell. On its own mesh of k-points, that structure's gap is 1.2 eV in r²SCAN (a full calculation may find another magnetic order, and a gap that differs by about 1 eV).", "Against the structure on which the magnetic orders were first compared, the lowest one's relaxation strains the crystal by up to 27.4%.", "Without a U, the gap in r²SCAN of a compound with moments on an open d shell can be several times too narrow."]}, "run_times": {"relaxation_and_ground_state": ["The learned potential PET-MAD, first guess at the structure, which DFT may not use (10 atoms): 11 s on 4 vCPUs (Intel Xeon).", "r²SCAN single point, 15 runs: from 6 s (10 atoms, 5×5×5 k-mesh, light settings) to 27 s (20 atoms, 64 k-points, spin-polarised, light settings) on 4 vCPUs (AMD EPYC), summing to 3.5 min.", "r²SCAN single point, 4 runs (20 atoms, spin-polarised): from 7 s (64 k-points, light settings) to 15 s (128 k-points) on 16 vCPUs, summing to 49 s.", "r²SCAN relaxation, 4 runs (spin-polarised): from 7 s (10 atoms, 5×5×5 k-mesh, 5 steps) to 34 s (20 atoms, 75 k-points, 7 steps) on 16 vCPUs (AMD EPYC), summing to 75 s.", "r²SCAN single point with band energies, 3 runs (20 atoms, 128 k-points, spin-polarised): from 13 s (bands at 7 k-points) to 25 s (bands at 55 k-points) on 16 vCPUs, summing to 55 s.", "Together these used 63 vCPU-minutes."]}}